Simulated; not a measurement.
{"formula": "RbYMgTe3", "space_group": "P2_1/m", "property": "orbital make-up of the electronic states", "method": {"name": "r²SCAN+rVV10, with Löwdin's projections of the states", "program": "our DFT code", "known_error": "In our tests on 61 crystals, our DFT code and VASP agreed within 0.05 eV on a centre and 1 point on a share nine times in ten, but another choice of orbitals often changes a share by 10 to 60% of itself, and typically moves a centre by 0.1 eV, or by 0.3 for an early metal's d and 0.7 for a metal's p."}, "notes": ["Our DFT code projects the states on free atoms' orbitals, made orthogonal by Löwdin's method, and our own script averages over energy, so counts and shares are approximate.", "A shell's centre is the mean energy of the middle 80% of its filled states, over all its element's atoms, and its marks are the means around their 10% and 90% points. Its count includes its share of the bonds, so a formally empty shell has one too.", "Energies are from the valence-band top, and states are counted down to −17 eV. A shell may have gaps between its marks, so its centre is a mean and needn't be a level. Weight in a distant band can pull a mark far out, and the centre too.", "The shares of the highest filled and the lowest empty state are means over any states that are degenerate with them. Those within 0.3 eV can differ, since a flatter band nearby can outweigh that state.", "The rest of the states lies in shells that aren't named, such as most elements' outer s, or in no orbital, as between the atoms. Most metals' empty p shells aren't projected on, so their neighbours' counts and shares take in part of that weight.", "The d shell of Y is wide enough to take in part of the neighbours' states, so its weight in the filled states can be too high.", "These states are calculated without spin–orbit coupling, which would split Rb 4p and Te 5p.", "The remaining notes are on the crystal's structure and ground state.", "The gap in r²SCAN+rVV10 is typically 20 to 30% too narrow, by our tests.", "With spin–orbit coupling a gap in r²SCAN+rVV10 is usually too narrow, so it needn't be nearer the real one than the gap without."], "values": {"filled_shells": {"Rb 4p": {"electrons_per_atom": 6.0, "centre_eV": -10.98, "lower_mark_eV": -11.1, "upper_mark_eV": -10.6}, "Y 4d": {"electrons_per_atom": 1.8, "centre_eV": null, "lower_mark_eV": null, "upper_mark_eV": -0.9}, "Te 5s": {"electrons_per_atom": 1.8, "centre_eV": -10.09, "lower_mark_eV": -10.8, "upper_mark_eV": -8.9}, "Te 5p": {"electrons_per_atom": 5.0, "centre_eV": -1.63, "lower_mark_eV": -3.1, "upper_mark_eV": -0.6}}, "shares_within_0.3_eV_of_the_valence_band_top_percent": {"Te 5p": 94, "Y 4d": 4, "the rest": 2}, "shares_within_0.3_eV_of_the_conduction_band_bottom_percent": {"Y 4d": 76, "Te 5p": 9, "Te 5s": 1, "the rest": 14}, "shares_of_the_highest_filled_state_percent": {"Te 5p": 97, "Y 4d": 1, "the rest": 2}, "shares_of_the_lowest_empty_state_percent": {"Y 4d": 75, "Te 5p": 5, "Te 5s": 1, "the rest": 19}}, "structure": {"cell": {"a": 9.711, "b": 4.499, "c": 10.615, "beta": 108}, "sites": [["Rb", "2e", 0.2122, 0.25, 0.2423], ["Y", "2e", 0.6704, 0.25, 0.133], ["Mg", "2e", 0.0841, 0.25, 0.6105], ["Te", "2e", 0.1104, 0.25, 0.8734], ["Te", "2e", 0.5326, 0.25, 0.8353], ["Te", "2e", 0.7847, 0.25, 0.4596]], "relaxed_in": "r²SCAN+rVV10", "starting_structure": "a calculated one from the Alexandria database"}, "ground_state": {"method": "r²SCAN+rVV10", "program": "our DFT code", "energy_above_hull_meV_per_atom": 24, "magnetic_order": "none"}, "notes_on_the_results": {"notes": ["Part of Y 4d lies far down, among the s bands, which pull its lower mark down to −8.4 eV, and can pull its centre too, which comes out at −2.20 eV, so neither is given as a value.", "The highest energy at which Rb 4p holds most of the states is −10.79 eV, with no empty range between that and the next filled states."]}, "run_times": {"this_property": ["Our DFT code, r²SCAN+rVV10 single point with density of states (12 atoms, 54 k-points, 468-point k-mesh for the density of states): 57 s on 16 vCPUs (Intel Xeon)."]}}